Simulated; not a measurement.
{"formula": "Fe4Ge", "space_group": "P-1", "property": "magnetocrystalline anisotropy and orbital moments", "method": {"name": "r²SCAN with spin–orbit coupling, in the projected form, by second variation, summed by tetrahedra, without the spins' canting", "program": "dft", "known_error": "On 20 ferromagnetic metals in our tests, given their measured structures and orders, it had the measured easy direction for 16 and the anisotropy constant within a factor of two for 10, but another order can reverse its sign. r²SCAN has no unique form for spins that can tilt. On 60 random magnets with small cells, in the DFT code but with smearing, older PAW data and coarser k-meshes, the spin–orbit part in its multicollinear form, which we trust less, differed from the projected form's by a median of 21%, and had the other sign for 6."}, "notes": ["The anisotropy field is 2K/M, the magnetic hardness is √(K/μ₀M²), and the bound on the energy product is for a coercivity as large as that field.", "The anisotropy is for 0 K, and includes the dipolar energy. We haven't tested the orbital moments against measurements.", "An element's sites are numbered as they come in the structure.", "The remaining notes are on the crystal's structure and ground state.", "r²SCAN puts the magnetic metals Cr, Fe and Co too low in energy beside many of their compounds, so one that has been made can seem unstable, most of all where that element is among its competing phases.", "r²SCAN can give a metal moments that are too large, or that the real one lacks, and can choose the wrong order."], "structure": {"cell": {"a": 4.774, "b": 4.732, "c": 6.318, "alpha": 71.31, "beta": 77.89, "gamma": 64.09}, "sites": [["Fe", "2i", 0.0577, 0.232, 0.3944], ["Fe", "2i", 0.2541, 0.2537, 0.999], ["Fe", "2i", 0.3451, 0.7577, 0.8009], ["Fe", "2i", 0.4319, 0.2592, 0.594], ["Ge", "2i", 0.1601, 0.7343, 0.2145]], "relaxed_in": "r²SCAN", "starting_structure": "a guess, made by putting other elements into another crystal's structure, and relaxing or resizing it with learned potentials"}, "values": {"anisotropy_constant_MJ_per_m3": 0.7, "anisotropy_energy_meV_per_magnetic_atom": 0.066, "easy_axis": "[−0.58 1 −0.56]", "hard_axis": "[1 1 0.27]", "direction_is_clear_of_the_k_point_error": true, "anisotropy_field_T": 0.88, "magnetic_hardness_parameter": 0.47, "bound_on_the_energy_product_kJ_per_m3": 779, "spin_magnetisation_T": 1.99, "orbital_moments_μB": {"spins along [−0.58 1 −0.56]": {"Fe1": 0.053, "Fe2": 0.063, "Fe3": 0.069, "Fe4": 0.059}, "spins along [1 −0.44 −0.72]": {"Fe1": 0.052, "Fe2": 0.058, "Fe3": 0.056, "Fe4": 0.055}}}, "ground_state": {"method": "r²SCAN", "program": "dft", "energy_above_hull_meV_per_atom": 5, "magnetic_order": "ferromagnetic"}, "notes_on_the_results": {"notes": ["Spin–orbit coupling is added to the collinear state by second variation. In r²SCAN the spin moments within atomic spheres are Fe1 2.62, Fe2 2.73, Fe3 2.73, Fe4 2.76, Ge −0.08 μB.", "The easiest direction is [−0.58 1 −0.56]. Spins along [1 −0.44 −0.72] cost 0.066 meV per magnetic atom more, and along [1 1 0.27], the hardest, 0.099. The barrier between the first two is K = 0.70 MJ/m³, to within about 0.04 from the k-points and how they are summed.", "In meV per magnetic atom, the energy along [1 −0.44 −0.72] less that along [−0.58 1 −0.56] is made of +0.055 from spin–orbit coupling in second variation with smearing, +0.007 from removing the smearing and +0.004 from the dipolar fields between the atoms (without a sample's shape). Half the change in each element's spin–orbit energy is Fe +0.057, Ge −0.003. That splits what two elements cause together equally between them, and would add up to the first part if second order were exact.", "Orbital moments are means over a site's atoms, projected on orthogonalised (Löwdin) atomic orbitals, in second variation, and positive where parallel to the atom's spin.", "The dipolar part is summed over the spin density of the run without spin–orbit coupling. It leaves out each atom's field on itself, taking an atom to be all the points that lie nearest to it.", "In its projected form, r²SCAN sees the spin density only along the direction that is being tested, so a tilt of the spins away from that direction has no exchange field. Symmetry lets the spins cant when they lie along some of these directions. The projected form leaves out the energy of that canting, which can exceed the whole anisotropy, and reverse its sign.", "The finest k-mesh has 3,072 points. The directions' energies are summed on it by tetrahedra, which have no smearing but converge more slowly with the k-mesh. The density, the spin and orbital moments and the elements' shares have a Gaussian smearing of 0.1 eV. The PAW data and the cutoff, of 561 eV, are the defaults of the DFT code."]}, "run_times": {"this_property": ["r²SCAN single point (10 atoms, 384 k-points, spin-polarised): 34 s on 8 vCPUs (Intel Xeon).", "NumPy and SciPy, dipolar sum over the spin density: 3 s on 8 vCPUs (Intel Xeon).", "r²SCAN single point with force-theorem magnetic anisotropy, continued from the converged state (10 atoms, 384 k-points, 3,072-point k-mesh for the non-self-consistent bands, spin-polarised): 15 min on 8 vCPUs (Intel Xeon).", "Together these used 2.0 vCPU-hours."]}}